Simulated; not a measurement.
{"formula": "GaP", "space_group": "F-43m", "property": "core-level binding energy in X-ray photoemission", "of": {"line": "Ga 2p3/2"}, "method": {"name": "HSE06 without the valence electrons' spin–orbit coupling, with a core electron taken out of one atom in a supercell of 32 atoms, and the valence electrons relaxed (ΔSCF)", "program": "dft", "known_error": "In our tests without moments, this calculation in HSE06 put 15 measured lines of elements past Ti too low by 0.4 to 2.8 eV, so only differences between one element's crystals should be set against measurements."}, "notes": ["The hole leaves the supercell charged. The DFT code adds 0.26 eV for its periodic images, with the electrons' permittivity of 9.4 that it gives in r²SCAN.", "Counted from the valence band's top, an energy tells as much of that top as of the atom's charge, and a spectrum that is counted from the Fermi level would lie higher.", "The energies are the calculation's own, with no measured line to set their scale. In the supercell, the DFT code's search for a lower state of the electrons was off. Satellites, vibrations and surfaces are left out.", "The remaining notes are on the crystal's structure and ground state.", "The gap in r²SCAN is typically 20 to 30% too narrow, by our tests."], "values": {"binding_energy_from_the_valence_band_top_eV": 1113.49, "counted_from": "the valence band's top"}, "structure": {"cell": {"a": 5.452}, "sites": [["Ga", "4a", 0, 0, 0], ["P", "4c", 0.25, 0.25, 0.25]], "relaxed_in": "r²SCAN", "starting_structure": "a measured one from the Crystallography Open Database"}, "ground_state": {"method": "r²SCAN", "program": "dft", "energy_above_hull_meV_per_atom": 0, "magnetic_order": "none"}, "notes_on_the_results": {"notes": ["The same calculation in plain r²SCAN gives 1119.17 eV. Part of that difference is the core's own, and alike in all of the element's crystals."]}, "run_times": {"this_property": ["HSE06 single point (2 atoms, 432 k-points): 7 s on 16 vCPUs (AMD EPYC).", "r²SCAN DFPT permittivity and Born charges with their ground state (2 atoms, 432 k-points, 432-point k-mesh for the density and further k-points of its own for the field's response): 8 s on 4 vCPUs (AMD EPYC).", "pydefect, image-charge correction: 2 s on 4 vCPUs (AMD EPYC).", "HSE06 ΔSCF core-level binding energy from a ground state and a spin-polarised core-hole run (32 atoms, 3×3×3 k-mesh): 6.2 min on 16 vCPUs (AMD EPYC).", "r²SCAN single point (2 atoms, 432 k-points): 3 s on 4 vCPUs (AMD EPYC).", "r²SCAN ΔSCF core-level binding energy from a ground state and a spin-polarised core-hole run (32 atoms, 3×3×3 k-mesh): 24 s on 16 vCPUs (AMD EPYC).", "Together these used 1.8 vCPU-hours."]}}